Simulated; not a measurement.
{"formula": "C12H10ClN3O4", "space_group": "P-1", "property": "refractive index and optical absorption", "method": {"name": "r²SCAN+rVV10 by independent particles, moved to HSE06's gap, without excitons, local fields, phonons or spin–orbit coupling", "program": "dft", "known_error": "In our tests on three crystals of molecules or rare-gas atoms the refractive index was 6 to 9% too high, partly because their relaxed cells are denser than the measured ones."}, "notes": ["Local fields, which are strong in a molecule or a molecular ion, would lower the index most along its bonds, and can halve the birefringence, though they hardly changed a carbonate's.", "The onsets rest on HSE06's gap, which is too narrow in such crystals, and leave out excitons, which lower a real edge and so take back much of that error, or reverse it. In our two tests, that gap lay 0.3 and 0.4 eV above the measured edge of absorption.", "Coordinates of k are in the reciprocal axes of the conventional cell.", "The remaining notes are on the crystal's structure and ground state.", "In a crystal of molecules, the gap in r²SCAN+rVV10 was typically 35 to 45% narrower than by G₀W₀ in our tests."], "structure": {"cell": {"a": 7.382, "b": 7.482, "c": 12.423, "alpha": 81.91, "beta": 87.57, "gamma": 59.63}, "sites": [["C", "2i", 0.086, 0.2224, 0.4662], ["C", "2i", 0.107, 0.209, 0.578], ["C", "2i", 0.1663, 0.1927, 0.0916], ["C", "2i", 0.2042, 0.2202, 0.9815], ["C", "2i", 0.181, 1.0084, 0.1418], ["C", "2i", 0.2261, 0.256, 0.4012], ["C", "2i", 0.2623, 0.2339, 0.6217], ["C", "2i", 0.2716, 0.2439, 0.7408], ["C", "2i", 0.2551, 0.0605, 0.9189], ["C", "2i", 0.2388, 0.8498, 0.0784], ["C", "2i", 0.2754, 0.8716, 0.9686], ["C", "2i", 0.3955, 0.2641, 0.5479], ["H", "2i", -0.0021, 0.8174, 0.3674], ["H", "2i", 0.0362, 0.7922, 0.57], ["H", "2i", 0.1236, 0.3201, 0.1378], ["H", "2i", 0.1931, 0.3647, 0.9445], ["H", "2i", 0.1483, 0.987, 0.2267], ["H", "2i", 0.2168, 0.2704, 0.3132], ["H", "2i", 0.2989, 0.6245, 0.7256], ["H", "2i", 0.2899, 0.9588, 0.7697], ["H", "2i", 0.3161, 0.7452, 0.9223], ["H", "2i", 0.4138, 0.7216, 0.6523], ["O", "2i", 0.2658, 0.3948, 0.7732], ["O", "2i", 0.1977, 0.6416, 0.2219], ["O", "2i", 0.2982, 0.7548, 0.7026], ["O", "2i", 0.3189, 0.5108, 0.0729], ["N", "2i", 0.2791, 0.0793, 0.8062], ["N", "2i", 0.2535, 0.654, 0.1277], ["N", "2i", 0.381, 0.2731, 0.4416], ["Cl", "2i", 0.4007, 0.7139, 0.4044]], "relaxed_in": "r²SCAN+rVV10", "starting_structure": "a measured one from the Crystallography Open Database"}, "values": {"refractive_index_at_long_wavelengths": 1.84, "electronic_permittivity": 3.39, "refractive_index_at_589_nm": 1.91, "refractive_index_at_589_nm_by_polarisation": {"at 41° from a": 1.67, "at 20° from b": 1.96, "at 27° from c": 2.08}, "birefringence_at_long_wavelengths": 0.359, "birefringence_at_589_nm": 0.415, "abbe_number": 15, "onset_of_direct_absorption_at_1_per_μm_eV": 3.07, "onset_above_band_gap_eV": 0.04, "onset_of_direct_absorption_at_10_per_μm_eV": 4.09, "direct_absorption_at_589_nm_per_μm": 0, "efficiency_of_an_ideal_solar_cell_0.5_μm_thick_by_direct_absorption_percent": 3.6}, "ground_state": {"method": "r²SCAN+rVV10", "program": "dft", "energy_above_hull_meV_per_atom": 347, "magnetic_order": "none"}, "notes_on_the_results": {"notes": ["Every transition is moved up by 0.81 eV, which makes the least direct gap 3.05 eV, as in HSE06. That is also its band gap, to within 0.02 eV.", "The transition across r²SCAN+rVV10's least direct gap, at the zone-boundary point k = (0.5, 0.5, 0.5), is forbidden or nearly so: its Kane energy 2|p|²/m is under 0.01 eV. The first transition at that point whose mean Kane energy is 1 eV or more lies 1.60 eV higher.", "Some polarisation reaches 1 per μm at 3.05 eV, and each has done so by 3.92 eV. But they don't all reach it at once until 4.13 eV.", "Up to 10 eV, the mean ε₂, smoothed by 0.1 eV, has 5 peaks, of which the lowest in energy and the most prominent are 0.53 at 3.5 eV, 2.7 at 4.7 eV, 4.2 at 5.7 eV and 3.2 at 6.4 eV.", "Sunlight (AM1.5G) offers 1.7 mA/cm² above the band gap of 3.03 eV, of which a film 500 nm thick on a mirror, with no reflection at its front, absorbs 1.4. With only the radiative loss of a perfect absorber with that gap, a film's efficiency would be 3.6%.", "The remaining notes are on the crystal's structure and ground state.", "Its volume ends 8% smaller than in the measured structure from which it began. The calculation leaves out thermal and zero-point expansion."]}, "run_times": {"this_property": ["HSE06 single point with band energies (60 atoms, 18 k-points, bands at 6 k-points): 43 s on 32 vCPUs (Intel Xeon).", "r²SCAN+rVV10 single point with independent-particle optics (60 atoms, 32 k-points, 247 bands, k·p interpolation between the k-points): 68 s on 16 vCPUs (Intel Xeon).", "r²SCAN+rVV10 single point with independent-particle optics (60 atoms, 32 k-points, 1 k-point for the optics, 78 empty bands): 61 s on 16 vCPUs (Intel Xeon).", "Together these used 57 vCPU-minutes."]}}